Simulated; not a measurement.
{"formula": "La3CTe", "space_group": "P2_1/m", "property": "orbital make-up of the electronic states", "method": {"name": "r²SCAN+rVV10, with Löwdin's projections of the states", "program": "our DFT code", "known_error": "In our tests on 61 crystals, our DFT code and VASP agreed within 0.05 eV on a centre and 1 point on a share nine times in ten, but another choice of orbitals often changes a share by 10 to 60% of itself, and typically moves a centre by 0.1 eV, or by 0.3 for an early metal's d and 0.7 for a metal's p."}, "notes": ["Our DFT code projects the states on free atoms' orbitals, made orthogonal by Löwdin's method, and our own script averages over energy, so counts and shares are approximate.", "A shell's centre is the mean energy of the middle 80% of its filled states, over all its element's atoms, and its marks are the means around their 10% and 90% points. Its count includes its share of the bonds, so a formally empty shell has one too.", "Energies are from the Fermi level, and states are counted down to −12 eV, or −17 for La 5d, C 2p, Te 5s and Te 5p. A shell may have gaps between its marks, so its centre is a mean and needn't be a level. Weight in a distant band can pull a mark far out, and the centre too.", "Densities of states are of both spins, and are converged to about 5%, except beside narrow peaks and in dips. Those at the Fermi level are averaged over about 0.1 eV, so beside a steep edge they take in its tail.", "The rest of the states lies in shells that aren't named, such as most elements' outer s, or in no orbital, as between the atoms. Most metals' empty p shells aren't projected on, so their neighbours' counts and shares take in part of that weight.", "The d shell of La is wide enough to take in part of the neighbours' states, so its weight in the filled states and at the Fermi level can be too high.", "The f shell of La is empty in the free atom, so its count is mixed in from other states, and its weight in the filled states and at the Fermi level depends much on the projection.", "These states are calculated without spin–orbit coupling, which would split Te 5p.", "The remaining notes are on the crystal's structure and ground state.", "r²SCAN+rVV10 can give a metal moments that are too large, or that the real one lacks, and can choose the wrong order."], "caution": "The crystal's structure or ground state is in some doubt; see the notes after the results.", "values": {"filled_shells": {"La 5d": {"electrons_per_atom": 2.0, "centre_eV": null, "lower_mark_eV": null, "upper_mark_eV": -0.3}, "La 4f": {"electrons_per_atom": 0.2, "centre_eV": -1.68, "lower_mark_eV": -5.2, "upper_mark_eV": -0.3}, "C 2p": {"electrons_per_atom": 3.1, "centre_eV": -1.66, "lower_mark_eV": -2.5, "upper_mark_eV": -1.2}, "Te 5s": {"electrons_per_atom": 1.6, "centre_eV": -11.72, "lower_mark_eV": -11.9, "upper_mark_eV": -11.2}, "Te 5p": {"electrons_per_atom": 4.4, "centre_eV": -3.51, "lower_mark_eV": null, "upper_mark_eV": -2.0}}, "states_at_the_fermi_level_per_eV_per_atom": 0.51, "mean_states_per_eV_per_atom_in_ranges_from_the_fermi_level": {"−1.5 to 0 eV": 0.61, "−0.3 to 0 eV": 0.51, "0 to 0.3 eV": 0.67, "0 to 1.5 eV": 0.9}, "shares_at_the_fermi_level_percent": {"La 5d": 78, "La 4f": 6, "C 2p": 3, "Te 5p": 2, "the rest": 10}, "states_at_the_fermi_level_per_eV_per_atom_of_its_element": {"La 5d": 0.67, "La 4f": 0.048, "C 2p": 0.079, "Te 5s": 0.005, "Te 5p": 0.063}}, "structure": {"cell": {"a": 8.83, "b": 4.044, "c": 8.76, "beta": 107.18}, "sites": [["La", "2e", 0.0536, 0.25, 0.3533], ["La", "2e", 0.2305, 0.25, 0.9644], ["La", "2e", 0.6356, 0.25, 0.3283], ["C", "2e", 0.1673, 0.25, 0.6663], ["Te", "2e", 0.675, 0.25, 0.7113]], "relaxed_in": "r²SCAN+rVV10", "starting_structure": "a calculated one from the Alexandria database"}, "ground_state": {"method": "r²SCAN+rVV10", "program": "our DFT code", "energy_above_hull_meV_per_atom": 51, "magnetic_order": "ferromagnetic", "kind_of_order_is_decided_in_this_method": false}, "notes_on_the_results": {"notes": ["Part of La 5d lies far down, among the s bands, which pull its lower mark down to −7.0 eV, and can pull its centre too, which comes out at −1.96 eV, so neither is given as a value.", "Part of Te 5p lies far down, among the s bands, which pull its lower mark down to −4.3 eV, so that isn't given as a value.", "Within 1.5 eV of the Fermi level the density of states, per eV and atom and averaged over about 0.1 eV, is highest (1.54) at the upper end of that range. Within 1.5 eV of the Fermi level it is lowest (0.27) at −1.00 eV.", "The remaining notes are on the crystal's structure and ground state.", "The magnetic order is undecided, since a rougher run with opposed spins, which are slight within the atomic spheres, ended near or below parallel spins and wasn't followed up."]}, "run_times": {"this_property": ["Our DFT code, r²SCAN+rVV10 single point with density of states (10 atoms, 225 k-points, 1,024-point k-mesh for the density of states, spin-polarised): 4.1 min on 16 vCPUs (AMD EPYC)."]}}